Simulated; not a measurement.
{"formula": "CsCoHfS3", "space_group": "P2_1/m", "property": "magnetic ground state among collinear orders", "method": {"name": "r²SCAN", "program": "dft", "known_error": "On insulators without a U in our tests, it told rightly whether a magnet has a net moment or is an antiferromagnet in 124 of 135, missed measured ordered moments by 0.4 μB on average, and gave an order to 9 of 22 that really have none. Its competing phases and elements may have used any of our builds. Put on one zero, their energies agreed within 0.13 meV per atom in nine of ten, but about one magnetic run in fifty ended in another state."}, "notes": ["The moments are spins alone, and a site's is that within a sphere whose radius is about 0.4 of its atom's shortest bond.", "The values with spin–orbit coupling rest on a further run, with no atom moved and the spins started along c. All the others leave it out.", "r²SCAN's large moments can open a gap in a chalcogenide or pnictide of Fe, Co or Ni that is really a metal, as FeSe is, though a real gap may also be over twice as wide."], "caution": "Some of these results are doubtful; see the notes after them.", "values": {"magnetic_order": "antiferromagnetic", "kind_of_order_is_decided_in_this_method": true, "net_moment_μB_per_formula_unit": 0.0, "site_moments_μB": {"Co": [1.73, -1.73], "Hf": [0.03, -0.03]}, "with_spin_orbit": {"sizes_of_spin_moments_μB": {"Co": 1.73}}, "without_it_on_the_same_k_points": {"sizes_of_spin_moments_μB": {"Co": 1.73}}, "list_of_orders": [{"order": "spins opposed in all of the Co–Co pairs at 2.54 Å, all at 8.36 Å and none at 8.77 Å", "energy_meV_per_magnetic_atom": -10.3}, {"order": "the ground state's order (spins opposed in all of the Co–Co pairs at 2.54 Å, all at 8.36 Å and all at 8.77 Å)", "energy_meV_per_magnetic_atom": -10.3}, {"order": "spins opposed in all of the Co–Co pairs at 2.54 Å, none at 8.36 Å and none at 8.77 Å", "energy_meV_per_magnetic_atom": -9.9}, {"order": "spins opposed in all of the Co–Co pairs at 2.54 Å, none at 8.36 Å and all at 8.77 Å", "energy_meV_per_magnetic_atom": -9.7}, {"order": "parallel spins", "energy_meV_per_magnetic_atom": 0}]}, "structure": {"cell": {"a": 9.097, "b": 3.723, "c": 9.681, "beta": 116.1}, "sites": [["Cs", "2e", 0.2345, 0.25, 0.2561], ["Co", "2e", 0.0796, 0.25, 0.6058], ["Hf", "2e", 0.6869, 0.25, 0.1613], ["S", "2e", 0.1312, 0.25, 0.8594], ["S", "2e", 0.52, 0.25, 0.8596], ["S", "2e", 0.7962, 0.25, 0.4473]], "relaxed_in": "r²SCAN", "starting_structure": "a calculated one from the Alexandria database"}, "ground_state": {"method": "r²SCAN", "program": "dft", "energy_above_hull_meV_per_atom": 0}, "notes_on_the_results": {"notes": ["By their coarse meshes of k-points, the list's energies can be several meV off.", "Spins are opposed in all of the Co–Co pairs at 2.67 Å and in none at 3.72 Å. The spins form alternating (010) layers, 1.9 Å apart.", "This is the lowest state found from ten collinear starts. The list's distances and energies, per Co, are from rougher runs with fewer k-points, on the structure relaxed from parallel spins. With the two compared states relaxed and with the full k-points, this state lies 46 meV per Co below parallel spins. The list leaves out further states, from −0.2 up.", "This order ends lower than in the list, after a relaxation that shifts atoms by up to 0.10 Å."]}}